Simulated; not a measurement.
{"property": "hyperfine couplings of a paramagnetic defect, as ESR and ENDOR would see them", "host": "α-Al₂O₃", "formula": "Al2O3", "defect": "C on a site of O next to Ca on a site of Al", "symbol": "C_O–Ca_Al", "charge": -1, "spin_S": "1", "method": "Every coupling is calculated by DFT, and not measured, in the plane-wave PAW program VASP 6.6.1 (a patched build), with the tensors as in Szász, Hornos, Marsman and Gali (Phys. Rev. B 88, 075202). Each is under its method's name: the screened hybrid HSE06; DD-PBE0, an unscreened hybrid with a share of 1/ε∞ = 0.322 of exact exchange (with ε∞ from r²SCAN in our DFT code); the meta-GGA r²SCAN; or the GGA PBEsol. With less exact exchange a trapped carrier tends to spread further. The cell has 190 sites, on r²SCAN's lattice from our DFT code, with the Γ point alone, a cutoff of 400 eV and the PAW files Al_GW, C, Ca_sv_GW and O. The starting structure and the spin came from an earlier search over sites, shapes and spins, in r²SCAN and HSE06 in our DFT code. HSE06 relaxed it at that spin, aiming at forces under 0.05 eV/Å. Each method was then made self-consistent at that one structure and spin, from HSE06's orbitals. The contact term includes VASP's perturbative term for the core's polarisation at C and O, which VASP finds with a GGA's potential in every method. It leaves out the frozen core's polarisation at Al and Ca. The calculation is scalar-relativistic, with no spin–orbit coupling, and so has no g shift and no orbital term. It has no vibrations either. Nuclear spins, moments and abundances are from EasySpin's table, after Stone (IAEA INDC(NDS)-0658 and 0650).", "lab_check": "For nuclei other than transition-metal guests' own, the method passed its check against 73 measured couplings of 45 centres: HSE06's median error in a coupling's size was 7%, with 65 within 30%. DD-PBE0's was 7%, r²SCAN's 10% and PBEsol's 19%. HSE06's median error in 16 measured quadrupole couplings' sizes was 8%, and 58 of 71 centres had the point group of their source's model. Signs weren't checked, and many of the measured values were read from abstracts or from others' tables. Another 8 measured centres have no finished calculation.", "known_error": "In tests in HSE06 on a few centres, the largest coupling of the atom with the most spin changed by up to 7% in a cell twice as large (5 centres, in SiC, AlN, Si₃N₄ and HfO₂), by up to 3% with a higher cutoff and finer grids (9 centres), and by under 1% when relaxed further (10). In the first two of those tests, weaker couplings changed by up to 11% and 6%. All of those were at the Γ point. For five more centres in smaller cells of InGaZnO₄, In₂O₃ and ZnO, three of them at a mean-value point, the higher cutoff and finer grids changed none by over 4%. In narrower gaps the spin reaches further, and the errors are larger: for Se⁺ in Si, in PBEsol, 512 sites on a mesh changed the nearest Si's coupling by about 20%, and a weaker one by over a factor of two. Each PAW file was tested on a few small radicals or free ions, against all-electron X2C in PySCF in the same functional, with the coupling's operator by our own code. Each isotope below has VASP's error in a for the worst test with s-like spin, and for the worst with pure p or d spin, whose a comes from polarisation alone, where there was such a test. Those errors are percentages of the all-electron HSE06 value, and a positive one lies on the side away from zero. With p or d spin, much of r²SCAN's and PBEsol's difference from HSE06 in a is this error in the core's treatment, so b and the atoms' spins compare the functionals more fairly. The field gradients weren't tested in that way. Quadrupole couplings of B, Zn, Ga, Ge and In may be somewhat off. Searching 61 defects again, with three times the random moves, found a lower state at 7 of their 183 stable charges (4%).", "definitions": "Couplings are for H = S·A·I, with the state's whole spin S, and include the sign of the isotope's magnetic moment. The isotropic part a is the contact term. The axial part b is half of the dipolar principal value of largest size, so an axial tensor has a + 2b along its axis and a − b across it. At g = 2, 28.0 MHz splits a line by 1 mT. Vzz is the electric field gradient's principal value of largest size, and η is |Vxx − Vyy|/|Vzz|. In the methods other than HSE06, b and Vzz are from the principal values whose axes lie nearest to HSE06's. An atom's spin is the net spin, in electrons, of all the space that is nearer to it than to any other atom, so a vacancy's is shared among its neighbours. The parts by angular momentum are those within its PAW sphere, which misses much of a diffuse orbital and can take in some of a neighbour's. Places are in Å from the defect's middle. They and the axes are in the Cartesian frame of the primitive cell below. A small v is a vacancy.", "notes": ["Another state, with S = 0, was relaxed too, and in HSE06 lies 0.27 eV above this one.", "The quadrupole coupling of Al may be somewhat too small, through its PAW file."], "structure_in_HSE06": {"in_words": "One C lies on a 4-fold site of O, with 3 Al at 1.91 to 2.08 Å and 1 Ca at 2.34 Å. One Ca lies on a 6-fold site of Al, with 5 O at 2.07 to 2.34 Å and 1 C at 2.34 Å. Those two atoms are 2.34 Å apart.", "atoms_as_element_x_y_z_spin": ["C -0.37 -0.72 0.84 1.50", "Ca 0.37 0.72 -0.84 0.06", "Al 0.44 -2.13 -0.16 0.01", "Al -2.12 -0.58 1.69 0.05", "O 1.44 2.39 -1.45 0.01", "O 1.24 -1.05 -1.52 0.00", "O -1.62 0.87 -1.44 0.01", "Al 0.31 0.81 2.08 0.06", "O 1.87 0.80 0.87 0.05", "O -0.46 2.07 0.87 0.02"]}, "spin_on_all_atoms_by_element": {"HSE06": {"Al": 0.13, "C": 1.5, "Ca": 0.06, "O": 0.31}, "DD-PBE0": {"Al": 0.13, "C": 1.51, "Ca": 0.06, "O": 0.3}, "r²SCAN": {"Al": 0.12, "C": 1.5, "Ca": 0.06, "O": 0.33}, "PBEsol": {"Al": 0.14, "C": 1.42, "Ca": 0.06, "O": 0.38}}, "isotopes": {"¹³C": {"I": "1/2", "γ/2π_MHz/T": 10.708, "natural_abundance_percent": 1.07, "tests_on_radicals": {"with s-like spin": {"all_electron_a_in_HSE06_MHz": 288, "VASP's_error_percent": {"HSE06": 1, "r²SCAN": 9, "PBEsol": 5}}, "with pure p spin": {"all_electron_a_in_HSE06_MHz": 83.2, "VASP's_error_percent": {"HSE06": 5, "r²SCAN": 40, "PBEsol": 19}}, "VASP's_error_in_b_in_HSE06_percent": 3}}, "⁴³Ca": {"I": "7/2", "γ/2π_MHz/T": -2.869, "Q_barn": -0.0408, "natural_abundance_percent": 0.135, "tests_on_radicals": {"with s-like spin": {"all_electron_a_in_HSE06_MHz": -299, "VASP's_error_percent": {"HSE06": 2, "r²SCAN": 3, "PBEsol": 3}}, "VASP's_error_in_b_in_HSE06_percent": -3}}, "²⁷Al": {"I": "5/2", "γ/2π_MHz/T": 11.103, "Q_barn": 0.1466, "natural_abundance_percent": 100.0, "tests_on_radicals": {"with s-like spin": {"all_electron_a_in_HSE06_MHz": 640, "VASP's_error_percent": {"HSE06": -1, "r²SCAN": -5, "PBEsol": 0}}, "with pure p spin": {"all_electron_a_in_HSE06_MHz": -118, "VASP's_error_percent": {"HSE06": 4, "r²SCAN": 11, "PBEsol": -4}}, "VASP's_error_in_b_in_HSE06_percent": 0}}, "¹⁷O": {"I": "5/2", "γ/2π_MHz/T": -5.774, "Q_barn": -0.0256, "natural_abundance_percent": 0.038, "tests_on_radicals": {"with s-like spin": {"all_electron_a_in_HSE06_MHz": -275, "VASP's_error_percent": {"HSE06": 3, "r²SCAN": 15, "PBEsol": 6}}, "with pure p spin": {"all_electron_a_in_HSE06_MHz": -58.8, "VASP's_error_percent": {"HSE06": 5, "r²SCAN": 69, "PBEsol": 19}}, "VASP's_error_in_b_in_HSE06_percent": 2}}}, "about_the_shells": "No symmetry was imposed on the runs. The approximate point group has those of the crystal's operations that keep the nearby atoms within 0.07 Å (0.2 Å in a flexible network, if its bonds match), and the main spins and their couplings within 15%, in HSE06 or on a mesh if one was run. Spins and tensors are averaged over it, since the supercell and its k-point often have less symmetry than the defect. Where they split like nuclei by more than that, the group found is too low. A shell is the nuclei of one element that lie about as far from the defect's middle and whose principal values match within about 5% of the largest, by symmetry or by chance. Its values are their mean, and its place, neighbours and axis are those of one of them. Only the defect's own atoms, those with the most spin and the most strongly coupled are given, and none that lies nearly as close to the defect's image in the next cell. The values are for one frozen structure, whose spin can be gathered on fewer atoms than ESR finds. A real centre that hops or tunnels between like distortions shows their average, and one on another of the host's sites may differ.", "approximate_point_group": "C1", "shells": [{"nucleus": "¹³C", "count": 1, "role": "the defect's own and the one with the most spin in HSE06", "place_Å": "-0.37 -0.72 0.84", "neighbours": "3 Al at 1.91 to 2.08 Å and 1 Ca at 2.34 Å", "spin_on_each_atom": {"HSE06": 1.497, "DD-PBE0": 1.512, "r²SCAN": 1.496, "PBEsol": 1.421}, "spin_in_its_sphere_in_HSE06": {"s": 0.034, "p": 0.775}, "isotropic_a_MHz": {"DD-PBE0": 26.8, "r²SCAN": 80.0, "PBEsol": 30.9}, "core's_part_of_a_in_HSE06_MHz": -79.8, "axial_b_MHz": {"HSE06": -35.6, "DD-PBE0": -35.7, "r²SCAN": -36.0, "PBEsol": -33.3}, "principal_values_in_HSE06_MHz": [65.8, 55.9, -45.9], "axis_of_b_in_HSE06": "-0.56 0.59 0.58"}, {"nucleus": "⁴³Ca", "count": 1, "role": "the defect's own", "place_Å": "0.37 0.72 -0.84", "from_the_nearest_atom_with_the_most_spin_Å": 2.34, "neighbours": "5 O at 2.07 to 2.34 Å and 1 C at 2.34 Å", "spin_on_each_atom": {"HSE06": 0.06, "DD-PBE0": 0.059, "r²SCAN": 0.059, "PBEsol": 0.063}, "spin_in_its_sphere_in_HSE06": {"s": 0.014, "p": 0.01, "d": 0.034}, "isotropic_a_MHz": {"HSE06": -16.2, "DD-PBE0": -16.6, "r²SCAN": -16.2, "PBEsol": -14.6}, "axial_b_MHz": {"HSE06": -3.09, "DD-PBE0": -3.09, "r²SCAN": -3.15, "PBEsol": -3.2}, "principal_values_in_HSE06_MHz": [-22.4, -13.2, -13.1], "axis_of_b_in_HSE06": "-0.42 -0.64 0.64", "quadrupole_coupling_eQVzz/h_MHz": {"HSE06": -4.82, "DD-PBE0": -4.86, "r²SCAN": -4.82, "PBEsol": -4.67}, "η_in_HSE06": 0.13}, {"nucleus": "²⁷Al", "count": 1, "place_Å": "0.31 0.81 2.08", "from_the_nearest_atom_with_the_most_spin_Å": 2.08, "neighbours": "5 O at 1.85 to 1.98 Å and 1 C at 2.08 Å", "spin_on_each_atom": {"HSE06": 0.063, "DD-PBE0": 0.064, "r²SCAN": 0.058, "PBEsol": 0.061}, "spin_in_its_sphere_in_HSE06": {"s": 0.009, "p": 0.02, "d": 0.014}, "isotropic_a_MHz": {"HSE06": 36.7, "DD-PBE0": 37.2, "r²SCAN": 33.6, "PBEsol": 37.5}, "axial_b_MHz": {"HSE06": 6.09, "DD-PBE0": 6.16, "r²SCAN": 5.8, "PBEsol": 5.73}, "principal_values_in_HSE06_MHz": [48.9, 30.8, 30.4], "axis_of_b_in_HSE06": "0.27 0.75 0.61", "quadrupole_coupling_eQVzz/h_MHz": {"HSE06": -3.46, "DD-PBE0": -3.43, "r²SCAN": -3.51, "PBEsol": -3.7}, "η_in_HSE06": 0.57}, {"nucleus": "²⁷Al", "count": 1, "place_Å": "-2.12 -0.58 1.69", "from_the_nearest_atom_with_the_most_spin_Å": 1.94, "neighbours": "5 O at 1.86 to 2.01 Å and 1 C at 1.94 Å", "spin_on_each_atom": {"HSE06": 0.053, "DD-PBE0": 0.053, "r²SCAN": 0.047, "PBEsol": 0.052}, "spin_in_its_sphere_in_HSE06": {"s": 0.007, "p": 0.016, "d": 0.014}, "isotropic_a_MHz": {"HSE06": 27.5, "DD-PBE0": 28.2, "r²SCAN": 22.1, "PBEsol": 25.8}, "axial_b_MHz": {"HSE06": 5.21, "DD-PBE0": 5.29, "r²SCAN": 4.88, "PBEsol": 4.87}, "principal_values_in_HSE06_MHz": [37.9, 23.0, 21.6], "axis_of_b_in_HSE06": "0.81 -0.21 -0.54", "quadrupole_coupling_eQVzz/h_MHz": {"HSE06": -9.69, "DD-PBE0": -9.73, "r²SCAN": -9.66, "PBEsol": -9.67}, "η_in_HSE06": 0.16}, {"nucleus": "²⁷Al", "count": 1, "place_Å": "0.44 -2.13 -0.16", "from_the_nearest_atom_with_the_most_spin_Å": 1.91, "neighbours": "5 O at 1.87 to 2.03 Å and 1 C at 1.91 Å", "spin_on_each_atom": {"HSE06": 0.009, "DD-PBE0": 0.009, "r²SCAN": 0.003, "PBEsol": 0.012}, "spin_in_its_sphere_in_HSE06": {"s": -0.007, "p": -0.006, "d": 0.006}, "isotropic_a_MHz": {"HSE06": -31.8, "DD-PBE0": -32.9, "r²SCAN": -37.1, "PBEsol": -29.5}, "axial_b_MHz": {"HSE06": 1.04, "DD-PBE0": 1.03, "r²SCAN": 0.88, "PBEsol": 1.04}, "principal_values_in_HSE06_MHz": [-33.5, -32.3, -29.8], "axis_of_b_in_HSE06": "-0.55 0.22 0.80", "quadrupole_coupling_eQVzz/h_MHz": {"HSE06": -13.4, "DD-PBE0": -13.5, "r²SCAN": -13.3, "PBEsol": -13.1}, "η_in_HSE06": 0.31}, {"nucleus": "¹⁷O", "count": 1, "place_Å": "1.26 -0.61 2.94", "from_the_nearest_atom_with_the_most_spin_Å": 2.66, "neighbours": "4 Al at 1.85 to 1.97 Å", "spin_on_each_atom": {"HSE06": 0.046, "DD-PBE0": 0.045, "r²SCAN": 0.047, "PBEsol": 0.052}, "spin_in_its_sphere_in_HSE06": {"s": 0.004, "p": 0.032}, "isotropic_a_MHz": {"HSE06": -16.3, "DD-PBE0": -16.5, "r²SCAN": -17.5, "PBEsol": -15.4}, "core's_part_of_a_in_HSE06_MHz": 2.53, "axial_b_MHz": {"HSE06": -3.62, "DD-PBE0": -3.55, "r²SCAN": -3.85, "PBEsol": -3.94}, "principal_values_in_HSE06_MHz": [-23.5, -12.7, -12.6], "axis_of_b_in_HSE06": "0.63 0.04 0.78", "quadrupole_coupling_eQVzz/h_MHz": {"HSE06": 2.16, "DD-PBE0": 2.16, "r²SCAN": 2.04, "PBEsol": 2.01}, "η_in_HSE06": 0.39}, {"nucleus": "¹⁷O", "count": 1, "place_Å": "1.87 0.80 0.87", "from_the_nearest_atom_with_the_most_spin_Å": 2.71, "neighbours": "3 Al at 1.81 to 1.98 Å and 1 Ca at 2.27 Å", "spin_on_each_atom": {"HSE06": 0.049, "DD-PBE0": 0.047, "r²SCAN": 0.051, "PBEsol": 0.058}, "spin_in_its_sphere_in_HSE06": {"s": 0.003, "p": 0.038}, "isotropic_a_MHz": {"HSE06": -12.6, "DD-PBE0": -12.9, "r²SCAN": -13.8, "PBEsol": -11.0}, "core's_part_of_a_in_HSE06_MHz": 3.07, "axial_b_MHz": {"HSE06": -4.25, "DD-PBE0": -4.13, "r²SCAN": -4.55, "PBEsol": -4.79}, "principal_values_in_HSE06_MHz": [-21.1, -8.35, -8.32], "axis_of_b_in_HSE06": "0.86 0.51 0.04", "quadrupole_coupling_eQVzz/h_MHz": {"HSE06": 3.17, "DD-PBE0": 3.19, "r²SCAN": 3.03, "PBEsol": 2.89}, "η_in_HSE06": 0.68}, {"nucleus": "¹⁷O", "count": 1, "place_Å": "-1.34 -1.90 2.99", "from_the_nearest_atom_with_the_most_spin_Å": 2.63, "neighbours": "4 Al at 1.85 to 2.01 Å", "spin_on_each_atom": {"HSE06": 0.048, "DD-PBE0": 0.047, "r²SCAN": 0.051, "PBEsol": 0.057}, "spin_in_its_sphere_in_HSE06": {"s": 0.003, "p": 0.036}, "isotropic_a_MHz": {"HSE06": -12.4, "DD-PBE0": -12.7, "r²SCAN": -13.6, "PBEsol": -11.3}, "core's_part_of_a_in_HSE06_MHz": 3.02, "axial_b_MHz": {"HSE06": -4.06, "DD-PBE0": -3.95, "r²SCAN": -4.38, "PBEsol": -4.56}, "principal_values_in_HSE06_MHz": [-20.5, -8.45, -8.21], "axis_of_b_in_HSE06": "-0.39 -0.44 0.81", "quadrupole_coupling_eQVzz/h_MHz": {"HSE06": 2.67, "DD-PBE0": 2.71, "r²SCAN": 2.53, "PBEsol": 2.38}, "η_in_HSE06": 0.35}], "zero_field_splitting": {"about": "It's for H = D(Sz² − S(S+1)/3) + E(Sx² − Sy²), and has only the electrons' magnetic dipole interaction, in one spin-polarised determinant. That leaves out spin–orbit coupling, which matters beside heavier atoms, or where two spins share one atom or a diatomic. It isn't corrected for spin contamination, which can change it by tens of per cent. A D or an E under about 150 MHz can be wholly the supercell's, and where E is near D/3, D's sign means little. Unless symmetry makes it zero, a small E beside a large D is rough, and is given only as a bound. It missed its check against 8 measured centres in diamond, SiC and h-BN: HSE06's median error in D's size was 42%, with 6 too large, and PBEsol's was 23%.", "D_MHz": {"HSE06": 22057, "DD-PBE0": 22462, "r²SCAN": 23127, "PBEsol": 19552}, "size_of_E_MHz": {"HSE06": "under 260", "DD-PBE0": "under 260", "r²SCAN": "under 280", "PBEsol": "under 230"}, "axis_in_HSE06": "-0.56 0.59 0.58"}, "agreement_between_methods": {"about": "Each is against HSE06. The overlap is 1 − Σ|s − s′|/Σ(|s| + |s′|) over all atoms, and is 1 where their spins are the same. The counts and the mean are over the shells above that have a principal value of 5 MHz or more in HSE06, and the mean is of the changes' sizes, in the principal value whose axis lies nearest to that of HSE06's largest.", "DD-PBE0": {"overlap_of_the_atoms'_spins": 0.99, "shells_with_the_same_sign_of_a": "8 of 8", "same_strongest_shell": true, "mean_change_in_the_largest_principal_value_percent": 2}, "r²SCAN": {"overlap_of_the_atoms'_spins": 0.99, "shells_with_the_same_sign_of_a": "8 of 8", "same_strongest_shell": true, "mean_change_in_the_largest_principal_value_percent": 19}, "PBEsol": {"overlap_of_the_atoms'_spins": 0.96, "shells_with_the_same_sign_of_a": "8 of 8", "same_strongest_shell": true, "mean_change_in_the_largest_principal_value_percent": 4}}, "host_crystal": {"space_group": "R-3c", "primitive_cell_Å": ["-4.7596 0.0000 0.0000", "2.3798 -4.1219 0.0000", "-2.3798 1.3740 4.3321"], "supercell_matrix": [[-2, -3, -1], [0, 2, -1], [3, 0, -1]], "nearest_image_Å": 12.7}, "run_times": ["a rough start in PBEsol or PBEsol+U, an HSE06 relaxation, and the couplings in HSE06 and then in the three other methods, in VASP (190 atoms): 4,456 s on 16 vCPUs (AMD EPYC).", "a rough start in PBEsol or PBEsol+U and an HSE06 relaxation of the other state, in VASP (190 atoms): 1,034 s on 16 vCPUs (AMD EPYC)."]}